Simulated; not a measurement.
{"formula": "Cu3PSe2S2", "space_group": "Pmn2_1", "property": "band gap", "method": {"name": "HSE06, without phonons or spin–orbit coupling, but for the values that name the coupling", "program": "dft", "known_error": "In our tests on 80 compounds of Cu or Ag, HSE06 missed the measured gap by 0.35 eV on average, and was usually too narrow."}, "structure": {"cell": {"a": 7.371, "b": 6.509, "c": 6.238}, "sites": [["Cu", "2a", 0, 0.1721, 0], ["Cu", "4b", 0.2476, 0.3406, 0.4621], ["P", "2a", 0, 0.8188, 0.492], ["Se", "2a", 0, 0.1435, 0.6127], ["Se", "2a", 0, 0.8241, 0.1311], ["S", "4b", 0.2348, 0.6623, 0.6016]], "relaxed_in": "r²SCAN", "starting_structure": "a calculated one from the Materials Project"}, "values": {"band_gap_eV": 1.58, "gap_type": "direct", "valence_top_at": "Γ", "conduction_bottom_at": "Γ", "least_direct_gap_eV": 1.58, "band_gap_with_spin_orbit_eV": 1.57}, "ground_state": {"method": "r²SCAN", "program": "dft", "energy_above_hull_meV_per_atom": 18, "band_gap_eV": 0.81, "magnetic_order": "none"}, "notes_on_the_results": {"notes": ["The gap with spin–orbit coupling is HSE06's, less the 0.01 eV that the coupling takes from the gap in r²SCAN on this structure."]}, "run_times": {"this_property": ["HSE06 single point with band energies (16 atoms, 54 k-points, bands at 3 k-points): 57 s on 16 vCPUs (AMD EPYC).", "r²SCAN+SOC single point with band energies (16 atoms, 54 k-points, with a search for the band edges over many further k-points): 95 s on 16 vCPUs (AMD EPYC).", "Together these used 41 vCPU-minutes.", "Of these, the runs added for a study of the band edges with spin–orbit coupling (methods run: r²SCAN+SOC) used 25 vCPU-minutes.", "A calculation may also rest on runs that weren't added for it."]}}